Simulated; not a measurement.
{"formula": "YSc4Al2", "space_group": "R-3m", "property": "relaxed structure and formation energy", "method": {"name": "r²SCAN", "program": "dft", "known_error": "On alloys and other crystals with few anions or none in our tests, it missed measured formation enthalpies by 0.05 eV per atom and volumes by 1.5% on average. Its competing phases and elements may have used any of our builds. Put on one zero, their energies agreed within 0.13 meV per atom in nine of ten, but about one magnetic run in fifty ended in another state."}, "notes": ["A learned potential took the relaxation's first steps, and DFT finished it. No distortion of lower symmetry was looked for, except any that an order of spins or orbitals brings, so the crystal may be unstable against one.", "The hull is built from a list of measured and predicted phases of these elements, in the same method. Most of those were relaxed by a learned potential and then loosely by DFT, which in a few left the potential's cell as it was.", "In our tests the cohesive energies of 22 transition metals missed by 0.4 eV per atom on average, and a compound carries its elements' errors in proportion.", "The states at the Fermi level are averaged over about 0.1 eV.", "A label such as Sc1 counts that element's sites, in the structure's order.", "The formation energy is relative to hcp Y (ferromagnetic in r²SCAN, unlike the real metal; the moments lower that metal by about 40 meV per Y atom), hcp Sc (ferromagnetic in r²SCAN, unlike the real metal; the moments lower that metal by about 40 meV per Sc atom) and fcc Al.", "Our list of phases has no other structure of this formula, so none was compared."], "structure": {"cell": {"a": 5.004, "c": 22.028}, "sites": [["Y", "3a", 0, 0, 0], ["Sc", "6c", 0, 0, 0.1537], ["Sc", "6c", 0, 0, 0.4239], ["Al", "6c", 0, 0, 0.2813]], "relaxed_in": "r²SCAN", "before_relaxation": {"source": "a calculated one from the Alexandria database", "space_group": "R-3m", "cell": {"a": 4.998, "c": 22}, "sites": [["Y", "3a", 0, 0, 0], ["Sc", "6c", 0, 0, 0.1542], ["Sc", "6c", 0, 0, 0.4243], ["Al", "6c", 0, 0, 0.2822]]}}, "values": {"formation_energy_eV_per_atom": -0.273, "energy_above_hull_meV_per_atom": 49, "cohesive_energy_eV_per_atom": 4.19, "band_gap_eV": 0.0, "states_at_fermi_level_per_eV_per_atom": 0.84, "unenhanced_sommerfeld_coefficient_mJ_per_K2_per_mol_of_atoms": 1.97, "density_g_per_cm3": 3.36, "volume_Å3_per_atom": 22.75, "magnetic_order": "none", "dimensions_of_bonding": 3, "is_polar": false, "nearest_neighbours_Å": {"Sc–Al": 2.81, "Y–Al": 3.11}, "neighbours": {"Y": "6 Al at 3.11 Å and 8 Sc (2 at 3.39 and 6 at 3.51 Å)", "Sc1": "1 Al at 2.81 Å, 9 Sc (3 at 2.95, 3 at 3.21 and 3 at 3.49 Å) and 1 Y at 3.39 Å", "Sc2": "4 Al (3 at 3.01 and 1 at 3.14 Å), 7 Sc (3 at 3.21, 1 at 3.35 and 3 at 3.49 Å) and 3 Y at 3.51 Å", "Al": "5 Sc (1 at 2.81, 3 at 3.01 and 1 at 3.14 Å) and 3 Y at 3.11 Å"}, "shortest_distances_of_other_pairs_Å": {"Al–Al": 3.69}, "lowest_mixture_of_other_formulas": [{"formula": "Sc2Al", "space_group": "P6_3/mmc", "share_of_atoms": 0.857, "formation_energy_eV_per_atom": -0.376, "structure_is_from": "the Materials Project"}, {"formula": "Y", "share_of_atoms": 0.143}], "energy_above_that_mixture_meV_per_atom": 49}, "notes_on_the_results": {"notes": ["The relaxed crystal is itself among the listed phases, one from Alexandria.", "No lower state came from starting with parallel or opposed spins. The first, coarse run had moments, which died in the relaxation."]}, "run_times": {"relaxation_and_ground_state": ["The learned potential PET-MAD, first guess at the structure, which DFT may not use (7 atoms): 12 s on 4 vCPUs (AMD EPYC).", "r²SCAN single point, 15 runs (7 atoms): from 8 s (64 k-points, spin-polarised) to 21 s (320 k-points, spin-polarised, light settings) on 4 vCPUs (AMD EPYC), summing to 3.8 min.", "r²SCAN single point, 2 runs (14 atoms, 169 k-points, spin-polarised, light settings): 9 to 23 s each on 16 vCPUs.", "r²SCAN relaxation, 2 runs (7 atoms, 256 k-points, spin-polarised, 5 steps): 13 to 15 s each on 16 vCPUs (AMD EPYC).", "r²SCAN single point with band energies (7 atoms, 320 k-points, bands at 150 k-points): 17 s on 4 vCPUs (AMD EPYC).", "Together these used 33 vCPU-minutes."]}}